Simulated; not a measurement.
{"formula": "Ca3PdIn3Sn2", "space_group": "P-62m", "property": "Mössbauer parameters", "of": {"nucleus": "119Sn"}, "method": {"name": "r²SCAN", "program": "dft", "known_error": "In our tests its isomer shifts missed 27 measured ones by 0.12 mm/s on average, and its splittings were typically a quarter off, and too large for tin(II)."}, "notes": ["The parameters are for atoms at rest. Velocities are for the γ ray of 23.87 keV. The splitting has the sign of eQVzz, for the excited level's tabulated quadrupole moment Q of −132 mb (Stone, IAEA, INDC(NDS)-0833, 2021).", "The isomer shift is against CaSnO₃ or SnO₂, from the density at the nucleus by a straight line that is fitted to the measured shifts of 27 sites. How well it ranks similar crystals hasn't been tested.", "Spin–orbit coupling is left out, which can move the gradients at and beside In and Sn. In our tests it moved some heavy elements' by next to nothing, and Bi's in Bi₂Se₃ by over half."], "structure": {"cell": {"a": 7.606, "c": 4.549}, "sites": [["Ca", "3f", 0.4064, 0, 0], ["Pd", "1a", 0, 0, 0], ["In", "3g", 0.7658, 0, 0.5], ["Sn", "2d", "1/3", "2/3", 0.5]], "relaxed_in": "r²SCAN", "starting_structure": "a calculated one from the Alexandria database"}, "values": {"sites": {"Sn": {"isomer_shift_mm_per_s": 1.96, "quadrupole_splitting_mm_per_s": 1.84, "Vzz_1e21_V_per_m2": -22.2, "asymmetry": 0, "Vzz_axis": "along c"}}}, "ground_state": {"method": "r²SCAN", "program": "dft", "energy_above_hull_meV_per_atom": 0, "magnetic_order": "none"}, "notes_on_the_results": {"notes": ["By Löwdin's projections, Sn's valence shell holds 1.33 s and 3.14 p electrons, of which the p orbital along the axis of Vzz holds 1.28 electrons, and the two across it 0.93 each on average. These counts move charge from anions to cations, so they compare only between sites with like neighbours, and to about 0.03 electron. In our tests such counts followed large changes of a gradient, but not always those of about 10%. In a few test crystals an s electron was worth about +3.6 mm/s of shift, and a p electron −0.4."]}, "run_times": {"this_property": ["r²SCAN single point with electric field gradients (9 atoms, 2,178 k-points): 26 s on 16 vCPUs (AMD EPYC).", "r²SCAN single point with electric field gradients (9 atoms, 1,134 k-points): 46 s on 4 vCPUs (AMD EPYC).", "r²SCAN single point (9 atoms, 539 k-points): 35 s on 4 vCPUs (AMD EPYC).", "Together these used 12 vCPU-minutes."]}}